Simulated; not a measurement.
{"formula": "ScTi2Pt9", "space_group": "P4/mmm", "property": "Bader charges", "method": {"name": "r²SCAN, with Bader's analysis of the density", "program": "our DFT code", "known_error": "In our tests on over 100 crystals, our DFT code's and VASP's mean charges of an element differed by 0.01 e in the median, and by about 0.3 e at most, in perchlorates, where our DFT code's match a calculation with all the electrons."}, "notes": ["Sites are numbered by element in the order of the structure's list, and are given only where an element's atoms differ by 0.05 e or more.", "A Bader charge is not an oxidation state: in a salt it's usually smaller, and in an alloy it also counts how the atoms share the space.", "Our own script averages the atoms' charges, and gives any maximum of the density on a bond between two like atoms of a non-metal or metalloid to those atoms.", "Electrons between the atoms, as in an electride, count as an atom's unless the density has a maximum there.", "The values leave out spin–orbit coupling."], "structure": {"cell": {"a": 3.939, "c": 11.818}, "sites": [["Sc", "1a", 0, 0, 0], ["Ti", "2g", 0, 0, 0.3324], ["Pt", "1c", 0.5, 0.5, 0], ["Pt", "2e", 0, 0.5, 0.5], ["Pt", "2h", 0.5, 0.5, 0.3363], ["Pt", "4i", 0, 0.5, 0.1731]], "relaxed_in": "r²SCAN", "starting_structure": "a calculated one from the Alexandria database"}, "values": {"mean_charges_e": {"Sc": 1.72, "Ti": 1.7, "Pt": -0.57}, "charges_of_unlike_sites_e": {"Pt1": -0.63, "Pt2": -0.55, "Pt3": -0.54, "Pt4": -0.58}, "mean_basin_volumes_Å3": {"Sc": 9.1, "Ti": 8.8, "Pt": 17.4}}, "ground_state": {"method": "r²SCAN", "program": "our DFT code", "energy_above_hull_meV_per_atom": 0, "magnetic_order": "none"}, "run_times": {"this_property": ["Our DFT code, r²SCAN single point with Bader charges (12 atoms, 486 k-points): 35 s on 4 vCPUs (AMD EPYC)."]}}